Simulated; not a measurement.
{"material": "Pnma Ir₂Si(010) on C2/m TaAs₂(100)", "family": "joints between two conductors", "design": {"substrate": "TaAs2", "film": "Ir2Si", "fit": 1}, "method": "One abrupt interface between two stoichiometric slabs in vacuum, at 0 K, with the film strained to the substrate. Indices are on the axes of each space group's standard setting. Each crystal was relaxed beforehand in r²SCAN+rVV10 in VASP. The learned potential PET-MAD ranked its faces and endings, and with D3 chose the arrangement, and but for magnetic metals and some other magnets set the film's thinning and inner displacements and each slab's far face, which DFT holds as they are. r²SCAN+rVV10 in our DFT code (PAW, 480 eV, dipole correction) relaxed up to 6 Å on each side of the interface, and the same atoms of each slab alone, for up to three pairs of endings. The values are those of the pair with the highest work of separation less the cost of its two cuts, which is the potential's less what the bare slabs gain in DFT.", "check_against_measurements": {"summary": "The works were compared with published values for 30 pairs. The 6 pairs of solid elements, whose values rest on estimated surface energies, were 0.27 J/m² off (root mean square), but the 24 of a metal on a carbide, nitride or boride, mostly measured as liquid drops and then raised by 28% (the median by which the solid metals' calculated surface energies exceed their liquids' measured surface tensions), were 1.3 J/m² too high on average, and their differences hardly beat predicting none (1.15 against 1.26 J/m²). The work functions of 41 faces, nearly all of elements, were 0.31 eV off, and 0.11 eV too low on average. Works between other compounds, and the distance, are unchecked. About a fifth of the library was added after this comparison: most of its magnets, ordered alloys and semimetals, every crystal of over 24 atoms, and those with Pr, Nd or a noble gas.", "properties": {"work of separation": {"bar": "missed, with an error in a change of 1.18 J/m², against a bar of 0.45 and 1.44 for predicting no change", "least_change_taken_as_resolved": "1.45 J/m²"}, "contact potential": {"bar": "missed, with an error in a change of 0.41 eV, against a bar of 0.30 and 0.82 for predicting no change", "least_change_taken_as_resolved": "0.45 eV"}}}, "warnings": ["Nothing tests how far the two crystals would react in time, or whether this interface could be grown. Other faces, endings or oxygen contents can give very different values."], "caution": "Some of these results are doubtful; see the notes after them.", "substrate": {"formula": "TaAs2", "space_group": "C2/m", "lattice_lengths_A": [9.348, 3.406, 7.78], "face": "(100)", "cells_in_the_ending": 1, "outer_planes_before_relaxing": "As, TaAs at 0.4 Å, TaAs at 2.1 Å, As at 2.5 Å", "on_the_relaxed_bare_face": "each element's outermost atom lies at a depth of 0.0 Å for As and 0.7 Å for Ta", "bare_work_function_eV": 4.97}, "film": {"formula": "Ir2Si", "space_group": "Pnma", "lattice_lengths_A": [5.265, 3.976, 7.646], "face": "(010)", "cells_in_the_ending": 1, "outer_planes_before_relaxing": "Ir₄Si₂, Ir₄Si₂ at 2.0 Å", "on_the_relaxed_bare_face": "each element's outermost atom lies at a depth of 0.0 Å for Si and 0.1 Å for Ir", "note": "The lattice lengths are the unstrained crystal's, and the bare levels the strained film's.", "bare_work_function_eV": 5.19}, "fit": "2 cells of Ir₂Si(010) on 3 of TaAs₂(100), with [001] along [001], in 79.5 Å² and 126 atoms; the film is strained by +1.8% and −2.9% in the plane and +0.8% along its normal", "values": {"work_of_separation_J_per_m2": 3.28, "shortest_distance_across_A": 2.35, "contact_potential_eV": 0.21}, "standard_errors": {}, "definitions": {"work_of_separation_J_per_m2": "The energy to part the interface into two relaxed slabs, with the film still strained.", "shortest_distance_across_A": "The shortest distance between an atom of the substrate and one of the film.", "contact_potential_eV": "The film's work function less the substrate's, on the bare faces that join."}, "search": ["the learned potential PET-MAD, with D3's dispersion, relaxed 32 placings, and has a work of separation of 3.28 J/m² for this one", "TaAs₂ ends, before relaxing and in one cell of its face, in As, TaAs at 0.4 Å, TaAs at 2.1 Å, As at 2.5 Å", "Ir₂Si ends, before relaxing and in one cell of its face, in Ir₄Si₂, Ir₄Si₂ at 2.0 Å"], "other_endings": [], "bonding": "shortest distance across 2.35 Å (Ir–As, the film's atom first); contacts within 1.17 times their covalent radii and 0.7 Å of both atoms' shortest: Ir–As 13.8 per nm² at 2.35–2.75 Å, Si–As 2.5 per nm² at 2.44–2.49 Å, Si–Ta 2.5 per nm² at 2.68–3.05 Å, Ir–Ta 6.3 per nm² at 2.70–2.88 Å", "structure": {"cell_A": [[0.0, 7.78, 0.0], [-10.218, 0.0, 0.0], [0.0, 0.0, 35.84]], "symbols": "As As Ta Ta As As As As Ta Ta As As As As Ta Ta As As As As Ta Ta As As As As Ta Ta As As As As Ta Ta As As As As Ta Ta As As As As Ta Ta As As As As Ta Ta As As Ir Ir Ir Ir Si Si Ir Ir Ir Ir Si Si Ir Ir Ir Ir Si Si Ir Ir Ir Ir Si Si Ir Ir Ir Ir Si Si Ir Ir Ir Ir Si Si Ir Ir Ir Ir Si Si Ir Ir Ir Ir Si Si Ir Ir Ir Ir Si Si Ir Ir Ir Ir Si Si Ir Ir Ir Ir Si Si Ir Ir Ir Ir Si Si", "substrate_atoms": 54, "positions_from_the_learned_potential_A": [[-3.4, 5.87, 6.68], [-5.1, 2.58, 6.97], [-5.11, 7.7, 7.27], [-6.81, 3.84, 8.59], [-3.4, 1.18, 8.8], [-5.11, 5.9, 9.19], [-5.11, 3.36, 10.66], [-3.4, 0.31, 11.1], [-3.4, 5.42, 11.21], [-5.1, 1.53, 12.7], [-5.11, 6.64, 12.86], [-3.42, 3.6, 13.21], [-3.41, 1.05, 14.74], [-5.13, 5.79, 15.15], [-5.12, 3.15, 15.25], [-6.77, 6.99, 16.76], [-3.33, 4.29, 17.08], [-5.04, 1.32, 17.16], [-10.21, 5.87, 6.68], [-1.7, 2.58, 6.97], [-1.7, 7.7, 7.27], [-3.4, 3.84, 8.59], [-10.22, 1.18, 8.8], [-1.7, 5.9, 9.19], [-1.7, 3.36, 10.66], [-10.22, 0.31, 11.1], [-10.22, 5.42, 11.21], [-1.72, 1.52, 12.68], [-1.71, 6.63, 12.87], [-0.0, 3.58, 13.2], [-0.02, 1.01, 14.7], [-1.74, 5.77, 15.18], [-1.71, 3.11, 15.2], [-3.48, 6.97, 16.8], [-10.2, 4.08, 16.95], [-1.69, 1.15, 17.03], [-6.81, 5.87, 6.68], [-8.51, 2.58, 6.97], [-8.51, 7.7, 7.27], [-10.22, 3.84, 8.59], [-6.81, 1.18, 8.8], [-8.51, 5.9, 9.19], [-8.51, 3.36, 10.66], [-6.81, 0.31, 11.1], [-6.81, 5.42, 11.21], [-8.51, 1.51, 12.69], [-8.51, 6.62, 12.87], [-6.8, 3.59, 13.2], [-6.79, 1.04, 14.72], [-8.51, 5.75, 15.17], [-8.49, 3.11, 15.2], [-0.01, 6.88, 16.8], [-6.89, 4.31, 17.11], [-8.52, 1.14, 16.89], [-0.84, 4.93, 29.06], [-8.5, 4.19, 29.06], [-1.59, 2.03, 29.07], [-9.25, 7.1, 29.07], [-1.71, 7.2, 29.16], [-9.38, 1.92, 29.16], [-0.66, 0.34, 27.11], [-3.22, 1.02, 27.11], [-10.14, 3.14, 27.09], [-2.48, 5.99, 27.09], [-9.97, 5.77, 27.15], [-2.31, 3.36, 27.15], [-0.86, 4.94, 25.15], [-8.53, 4.19, 25.15], [-1.6, 2.04, 25.11], [-9.26, 7.09, 25.11], [-1.76, 7.27, 25.12], [-9.43, 1.86, 25.12], [-0.68, 0.32, 23.13], [-3.26, 1.06, 23.14], [-10.16, 3.18, 23.17], [-2.49, 5.92, 23.15], [-9.97, 5.73, 23.16], [-2.33, 3.44, 23.14], [-0.86, 4.91, 21.19], [-8.53, 4.17, 21.21], [-1.68, 2.11, 21.22], [-9.29, 7.06, 21.18], [-1.76, 7.31, 21.13], [-9.51, 1.79, 21.16], [-0.62, 0.47, 19.19], [-3.24, 1.07, 19.0], [-10.16, 3.19, 19.28], [-2.35, 6.12, 19.13], [-10.13, 5.74, 19.18], [-2.29, 3.32, 19.12], [-5.95, 4.93, 29.06], [-3.39, 4.19, 29.06], [-6.7, 2.03, 29.07], [-4.14, 7.1, 29.07], [-6.82, 7.2, 29.16], [-4.27, 1.92, 29.16], [-5.77, 0.34, 27.11], [-8.33, 1.02, 27.11], [-5.03, 3.14, 27.09], [-7.59, 5.99, 27.09], [-4.86, 5.77, 27.15], [-7.42, 3.36, 27.15], [-5.97, 4.94, 25.15], [-3.42, 4.19, 25.15], [-6.71, 2.04, 25.11], [-4.15, 7.09, 25.11], [-6.87, 7.27, 25.12], [-4.32, 1.86, 25.12], [-5.78, 0.28, 23.12], [-8.31, 1.05, 23.11], [-5.02, 3.26, 23.08], [-7.58, 5.92, 23.13], [-4.89, 5.74, 23.11], [-7.4, 3.36, 23.14], [-6.02, 4.94, 21.04], [-3.44, 4.26, 20.97], [-6.6, 2.04, 21.1], [-4.13, 7.05, 21.19], [-6.93, 7.27, 21.11], [-4.27, 1.87, 21.05], [-5.74, 0.05, 19.12], [-8.28, 1.0, 19.22], [-5.08, 3.32, 18.83], [-7.81, 5.94, 19.08], [-4.73, 5.69, 19.12], [-7.54, 3.29, 19.24]], "relaxed_positions_A": [[-3.4, 5.87, 6.68], [-5.1, 2.58, 6.97], [-5.11, 7.7, 7.27], [-6.81, 3.84, 8.59], [-3.4, 1.18, 8.8], [-5.11, 5.9, 9.19], [-5.11, 3.36, 10.66], [-3.4, 0.31, 11.1], [-3.4, 5.42, 11.21], [-5.1, 1.53, 12.73], [-5.11, 6.64, 12.86], [-3.42, 3.6, 13.23], [-3.42, 1.08, 14.77], [-5.12, 5.8, 15.16], [-5.11, 3.18, 15.32], [-6.77, 6.98, 16.8], [-3.31, 4.25, 17.14], [-5.01, 1.27, 17.17], [-10.21, 5.87, 6.68], [-1.7, 2.58, 6.97], [-1.7, 7.7, 7.27], [-3.4, 3.84, 8.59], [-10.22, 1.18, 8.8], [-1.7, 5.9, 9.19], [-1.7, 3.36, 10.66], [-10.22, 0.31, 11.1], [-10.22, 5.42, 11.21], [-1.71, 1.53, 12.7], [-1.71, 6.63, 12.87], [0.0, 3.57, 13.2], [-0.01, 1.02, 14.71], [-1.71, 5.76, 15.17], [-1.69, 3.1, 15.25], [-3.45, 6.93, 16.8], [-10.19, 4.02, 17.01], [-1.67, 1.14, 17.07], [-6.81, 5.87, 6.68], [-8.51, 2.58, 6.97], [-8.51, 7.7, 7.27], [-10.22, 3.84, 8.59], [-6.81, 1.18, 8.8], [-8.51, 5.9, 9.19], [-8.51, 3.36, 10.66], [-6.81, 0.31, 11.1], [-6.81, 5.42, 11.21], [-8.51, 1.52, 12.71], [-8.5, 6.62, 12.88], [-6.79, 3.59, 13.22], [-6.78, 1.07, 14.76], [-8.5, 5.72, 15.18], [-8.51, 3.09, 15.23], [0.01, 6.89, 16.79], [-6.92, 4.26, 17.16], [-8.52, 1.12, 16.95], [-0.86, 4.85, 29.12], [-8.52, 4.1, 29.12], [-1.61, 1.95, 29.13], [-9.27, 7.01, 29.12], [-1.73, 7.12, 29.21], [-9.4, 1.83, 29.21], [-0.68, 0.25, 27.17], [-3.24, 0.93, 27.17], [-10.16, 3.06, 27.15], [-2.5, 5.91, 27.14], [-9.99, 5.69, 27.2], [-2.33, 3.28, 27.2], [-0.88, 4.85, 25.2], [-8.55, 4.11, 25.2], [-1.62, 1.96, 25.16], [-9.28, 7.0, 25.17], [-1.78, 7.18, 25.18], [-9.45, 1.78, 25.18], [-0.7, 0.21, 23.18], [-3.27, 0.98, 23.19], [-10.21, 3.12, 23.22], [-2.52, 5.83, 23.2], [-10.0, 5.64, 23.2], [-2.36, 3.34, 23.17], [-0.89, 4.85, 21.2], [-8.55, 4.08, 21.25], [-1.7, 1.98, 21.25], [-9.3, 6.99, 21.22], [-1.76, 7.21, 21.14], [-9.56, 1.71, 21.22], [-0.64, 0.29, 19.19], [-3.23, 1.03, 18.98], [-10.19, 3.08, 19.33], [-2.45, 5.93, 19.13], [-10.12, 5.65, 19.16], [-2.32, 3.27, 19.21], [-5.96, 4.85, 29.12], [-3.41, 4.1, 29.12], [-6.72, 1.95, 29.13], [-4.16, 7.01, 29.12], [-6.84, 7.12, 29.21], [-4.29, 1.83, 29.21], [-5.79, 0.25, 27.17], [-8.35, 0.93, 27.17], [-5.05, 3.06, 27.15], [-7.61, 5.91, 27.14], [-4.88, 5.69, 27.2], [-7.43, 3.28, 27.2], [-5.99, 4.85, 25.2], [-3.44, 4.11, 25.2], [-6.72, 1.96, 25.16], [-4.17, 7.0, 25.17], [-6.89, 7.18, 25.18], [-4.34, 1.78, 25.18], [-5.8, 0.19, 23.16], [-8.33, 1.0, 23.16], [-5.05, 3.15, 23.15], [-7.61, 5.83, 23.18], [-4.9, 5.64, 23.15], [-7.42, 3.3, 23.18], [-6.05, 4.88, 21.11], [-3.48, 4.14, 21.09], [-6.6, 1.96, 21.13], [-4.12, 6.97, 21.23], [-6.95, 7.22, 21.14], [-4.28, 1.74, 21.09], [-5.73, 0.03, 19.15], [-8.31, 0.92, 19.28], [-5.13, 3.31, 18.94], [-7.81, 5.88, 19.13], [-4.81, 5.66, 19.22], [-7.58, 3.21, 19.26]], "largest_force_eV_per_A": 0.038}, "notes_on_the_results": {"warnings": ["TaAs₂ has few states at its Fermi level, which its faces, strain or doping can therefore move, and it's calculated without spin–orbit coupling."]}, "run_times": ["structure search with the learned potential PET-MAD and D3 (126 atoms): 202 s on 16 vCPUs (AMD EPYC).", "r²SCAN+rVV10 relaxation of a slab in our DFT code, 3 runs (54 to 126 atoms): 38 to 375 s each on 16 vCPUs (AMD EPYC, Intel Xeon).", "r²SCAN+rVV10 single point of a slab in our DFT code (126 atoms): 392 s on 60 vCPUs (AMD EPYC).", "r²SCAN+rVV10 single point of a slab in our DFT code, 2 runs (54 to 72 atoms): 88 to 115 s each on 16 vCPUs (AMD EPYC)."]}